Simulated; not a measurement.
{"material": "amorphous SiO₂/largely crystalline HfO₂ with an oxide layer of 50% Al and 50% B", "family": "dipole layers between amorphous silica and largely crystalline hafnia", "design": {"dopant": "Al", "codopant": "B", "share": 50}, "added_cations_1e14_per_cm2": {"Al": 3.63, "B": 3.63}, "method": "Learned potentials made this structure. NEP89 quenched the two films, and PET-MAD relaxed them, and then, with every mass set to 25 u, melted the middle of the stack at 5000 K, held it at 3200 K for 4.5 ps, cooled it to 1400 K in 9 ps and then to 100 K, and relaxed it. r²SCAN at 500 eV (PAW, Γ point, dipole correction) then relaxed it for up to 12 steps, towards 0.12 eV/Å. Atoms tagged 0 stayed where the potentials put them, and those tagged 2 moved as one body. The undoped stacks' and crystalline oxides' values were calculated beforehand in the DFT code, with the same PAW files. A threshold shift is the vacuum step of a blank, which is the same stack with a layer of HfO₂, less this stack's.", "check_against_measurements": "This method missed its check: for six elements, differences between mean shifts were 0.32 V off, where 0.25 was allowed and predicting no change gives 0.44. That supports a large change's direction, and not its size. The other quantities are unchecked. Measured with Al alone, in other stacks: +40 mV for each 10¹⁴/cm² (Suarez-Segovia et al., IEEE Electron Device Letters), and +0.12 V for 0.56 nm of its oxide (Zheng et al., IEEE Transactions on Electron Devices, 2022). No measured shift was compared for B.", "limits": "There is no silicon channel, gate metal or fixed charge, and the layer was put at the interface by hand. The potentials have no explicit long-range electrostatics. PET-MAD's energies favour large dipoles more than r²SCAN's do, so it probably exaggerates differences between layers. The slab's free faces can set its gap. The melt's height is fixed by an assumed volume for each oxide, which the added thickness mostly repeats.", "note": "This is one small glass. Its step scatters from glass to glass by 0.6 to 1.2 V, depending on the layer, so only the mean of many is a prediction. A state's shares are as the DFT code divides it among the atoms, and another division would give other shares.", "zero_of_the_shifts": "The blank only adds HfO₂ to HfO₂, which should shift nothing, yet its vacuum step lies 0.26 ± 0.05 V from that of the stack with no layer, for an unknown cause. So the zero of these shifts is unsure by about that much, and those from the blank were mostly more negative than the measured ones.", "threshold_shift_of_all_cells_V": {"mean": 0.003, "standard_error": 0.094, "cells": 128, "mean_from_the_stack_with_no_layer": 0.268}, "r2SCAN": {"vacuum_step_hafnia_less_silica_eV": -1.587, "slab_gap_eV": 4.493, "highest_filled_state_shares": {"O": 0.96, "Si": 0.0, "Hf": 0.03, "B": 0.0, "Al": 0.01}, "lowest_empty_state_shares": {"O": 0.39, "Si": 0.0, "Hf": 0.61, "B": 0.0, "Al": 0.0}, "threshold_shift_V": 0.172, "largest_force_left_eV_per_angstrom": 0.108, "dopants": {"Al": {"effective_coordination_number": 3.85, "oxygen_bond_angstrom": 1.767, "share_of_its_oxygens_on_Si": 0.29, "share_of_its_oxygens_on_Hf": 0.57}, "B": {"effective_coordination_number": 2.93, "oxygen_bond_angstrom": 1.373, "share_of_its_oxygens_on_Si": 0.08, "share_of_its_oxygens_on_Hf": 0.75}}, "Si_O_Si_bridges": 44, "oxygens_on_one_Si": 8, "O_O_bonds": 0}, "structure_from_the_learned_potentials": {"cell_angstrom": [10.5, 10.5, 28.0], "elements": "O O O O O Si Si O Si Si Si O Si Si O O O Si O Si Si O O Si Si Si O O O O O Si O O O O O O O O Si O O O Si O O O O O O O O Si O O O Si Si O Si Si Si O Si O Si O O O O O Hf O O O Hf O Hf O O O O O O O Hf O O O Hf Hf O O O O Hf O O O O O O Hf Hf O Hf O Hf O O Hf O O Hf Hf O O Hf O Hf O Hf O Hf O Hf O O Hf O Hf O O Hf O O O O O O O Hf Hf B Al O O O O O Al O Al O B O B B O O O Al O", "tags": "10101100000011110010110100110001001100111010000101011100101101001011011021122222121211221221222121211111111222211122211221121112221212122121121111111111111111111111", "positions_angstrom": [[10.382, 6.976, 10.694], [6.463, 9.793, 5.023], [8.26, 5.956, 12.038], [7.145, 3.904, 5.404], [5.705, 5.378, 12.406], [9.522, 0.803, 8.863], [5.062, 9.721, 5.861], [4.737, 3.018, 5.947], [2.286, 0.317, 5.941], [1.471, 7.931, 7.21], [6.609, 5.971, 8.296], [3.157, 4.156, 7.677], [1.347, 7.312, 10.121], [9.67, 5.65, 11.301], [1.214, 8.093, 8.743], [0.538, 0.9, 16.738], [5.326, 6.929, 7.922], [5.747, 4.28, 6.139], [1.866, 8.646, 10.966], [3.699, 2.698, 7.137], [1.457, 10.218, 10.587], [4.604, 1.969, 10.921], [3.79, 0.089, 5.305], [5.291, 1.268, 12.166], [8.681, 3.822, 5.972], [6.807, 9.943, 8.291], [8.067, 9.87, 12.051], [2.299, 0.586, 14.619], [4.597, 8.189, 5.752], [6.177, 4.528, 7.69], [0.676, 4.201, 8.316], [3.558, 1.882, 9.723], [8.748, 3.639, 7.592], [8.982, 10.395, 5.084], [8.657, 8.98, 14.741], [6.691, 5.927, 9.907], [1.889, 9.407, 6.653], [8.011, 6.479, 7.576], [9.812, 2.246, 9.529], [7.887, 0.603, 8.85], [2.153, 4.435, 8.953], [4.516, 2.015, 8.356], [4.378, 1.504, 13.471], [9.978, 0.842, 7.3], [9.97, 1.032, 5.684], [5.452, 10.163, 7.4], [8.366, 7.775, 5.261], [2.563, 3.179, 9.914], [2.732, 6.909, 6.958], [0.024, 10.34, 9.766], [0.962, 0.732, 5.077], [4.562, 9.933, 15.206], [2.65, 0.516, 9.783], [1.173, 1.158, 13.468], [9.45, 2.54, 5.325], [2.49, 1.681, 6.814], [6.432, 7.781, 11.816], [7.912, 9.303, 5.602], [6.72, 9.285, 11.343], [6.551, 9.194, 9.702], [9.066, 6.73, 6.316], [6.726, 6.224, 11.513], [4.341, 6.862, 6.612], [4.889, 5.607, 5.707], [3.994, 0.89, 14.91], [9.337, 5.275, 5.634], [9.736, 3.71, 8.869], [5.493, 10.205, 11.878], [0.046, 7.358, 6.646], [2.159, 5.883, 9.78], [9.288, 4.689, 10.055], [7.828, 9.237, 7.236], [9.552, 9.297, 21.437], [6.078, 4.33, 18.399], [3.906, 4.501, 14.575], [0.164, 0.548, 21.157], [6.883, 7.547, 22.528], [5.732, 2.297, 22.967], [4.292, 2.296, 21.447], [2.924, 9.289, 22.909], [8.905, 9.274, 19.316], [0.479, 5.798, 22.973], [9.733, 6.098, 15.023], [5.732, 5.801, 22.967], [4.014, 2.393, 19.164], [9.56, 2.231, 19.321], [6.884, 4.048, 22.533], [2.922, 5.792, 22.921], [4.093, 5.819, 19.304], [0.165, 4.046, 21.16], [9.549, 2.298, 21.44], [2.667, 7.52, 18.867], [2.886, 0.546, 20.962], [5.412, 4.045, 21.151], [2.923, 2.288, 22.926], [3.972, 7.477, 17.241], [9.55, 5.798, 21.436], [7.86, 5.698, 17.371], [0.48, 2.295, 22.977], [6.69, 2.037, 12.448], [6.174, 5.714, 15.441], [1.437, 2.482, 18.835], [5.856, 0.344, 18.052], [5.434, 2.437, 17.794], [5.537, 6.017, 17.494], [6.66, 8.884, 16.166], [9.418, 1.839, 16.03], [5.413, 7.544, 21.142], [4.295, 5.794, 21.446], [2.889, 7.534, 20.961], [8.171, 2.301, 22.905], [8.315, 7.406, 18.756], [8.406, 0.522, 17.034], [1.334, 9.082, 18.954], [1.632, 7.543, 22.546], [1.63, 4.043, 22.553], [8.14, 4.047, 20.948], [8.842, 8.096, 16.819], [8.062, 4.837, 15.56], [8.139, 0.552, 20.948], [6.88, 0.548, 22.53], [9.209, 5.705, 19.386], [2.298, 0.245, 18.948], [8.171, 9.298, 22.898], [2.721, 4.264, 18.832], [1.589, 5.839, 18.669], [7.742, 0.418, 18.834], [2.887, 4.035, 20.969], [0.481, 9.295, 22.974], [4.296, 9.294, 21.439], [7.742, 3.173, 16.716], [1.632, 0.544, 22.548], [6.84, 3.587, 14.218], [0.168, 7.548, 21.152], [8.155, 3.975, 18.674], [5.732, 9.297, 22.96], [8.172, 5.801, 22.9], [3.909, 9.354, 19.273], [8.142, 7.545, 20.945], [7.031, 2.268, 19.128], [6.376, 7.56, 18.478], [5.41, 0.548, 21.145], [0.588, 4.479, 14.194], [4.896, 9.324, 17.088], [0.114, 2.662, 18.507], [5.496, 4.819, 14.017], [7.846, 1.36, 14.377], [1.876, 4.675, 15.72], [2.952, 10.307, 17.117], [1.312, 2.734, 13.54], [0.229, 5.083, 12.36], [1.532, 10.16, 16.029], [10.127, 3.388, 17.459], [8.628, 10.399, 13.604], [9.486, 3.524, 14.77], [3.219, 4.528, 15.732], [0.973, 8.597, 15.613], [7.943, 8.758, 15.956], [7.137, 2.338, 13.703], [10.224, 0.647, 14.067], [4.454, 1.92, 16.07], [3.857, 4.448, 17.022], [9.995, 7.788, 15.464], [1.363, 0.466, 12.037]]}, "structure_after_r2SCAN": {"cell_angstrom": [10.5, 10.5, 28.0], "elements": "O O O O O Si Si O Si Si Si O Si Si O O O Si O Si Si O O Si Si Si O O O O O Si O O O O O O O O Si O O O Si O O O O O O O O Si O O O Si Si O Si Si Si O Si O Si O O O O O Hf O O O Hf O Hf O O O O O O O Hf O O O Hf Hf O O O O Hf O O O O O O Hf Hf O Hf O Hf O O Hf O O Hf Hf O O Hf O Hf O Hf O Hf O Hf O O Hf O Hf O O Hf O O O O O O O Hf Hf B Al O O O O O Al O Al O B O B B O O O Al O", "tags": "10101100000011110010110100110001001100111010000101011100101101001011011021122222121211221221222121211111111222211122211221121112221212122121121111111111111111111111", "positions_angstrom": [[10.415, 6.898, 10.766], [6.463, 9.793, 5.023], [8.232, 5.912, 12.015], [7.145, 3.904, 5.404], [5.711, 5.134, 12.367], [9.501, 0.78, 8.853], [5.062, 9.721, 5.861], [4.737, 3.018, 5.947], [2.286, 0.317, 5.941], [1.471, 7.931, 7.21], [6.609, 5.971, 8.296], [3.157, 4.156, 7.677], [1.349, 7.248, 10.12], [9.645, 5.569, 11.298], [1.161, 8.022, 8.741], [0.373, 0.449, 16.674], [5.326, 6.929, 7.922], [5.747, 4.28, 6.139], [1.887, 8.587, 10.92], [3.699, 2.698, 7.137], [1.428, 10.13, 10.493], [4.481, 1.855, 10.924], [3.79, 0.089, 5.305], [5.157, 1.016, 12.082], [8.681, 3.822, 5.972], [6.807, 9.943, 8.291], [7.947, 9.624, 11.973], [2.145, 0.225, 14.525], [4.597, 8.189, 5.752], [6.177, 4.528, 7.69], [0.676, 4.201, 8.316], [3.501, 1.819, 9.676], [8.748, 3.639, 7.592], [8.982, 10.395, 5.084], [8.486, 8.62, 14.636], [6.687, 5.829, 9.892], [1.889, 9.407, 6.653], [8.011, 6.479, 7.576], [9.817, 2.217, 9.521], [7.861, 0.599, 8.868], [2.152, 4.404, 8.949], [4.516, 2.015, 8.356], [4.255, 1.141, 13.403], [9.978, 0.842, 7.3], [9.97, 1.032, 5.684], [5.452, 10.163, 7.4], [8.366, 7.775, 5.261], [2.52, 3.118, 9.88], [2.732, 6.909, 6.958], [-0.019, 10.265, 9.709], [0.962, 0.732, 5.077], [4.359, 9.47, 15.054], [2.598, 0.447, 9.676], [1.043, 0.879, 13.413], [9.45, 2.54, 5.325], [2.49, 1.681, 6.814], [6.256, 7.598, 11.764], [7.912, 9.303, 5.602], [6.602, 9.076, 11.254], [6.564, 9.061, 9.619], [9.066, 6.73, 6.316], [6.678, 6.068, 11.5], [4.341, 6.862, 6.612], [4.889, 5.607, 5.707], [3.842, 0.45, 14.794], [9.337, 5.275, 5.634], [9.741, 3.681, 8.858], [5.331, 9.978, 11.697], [0.046, 7.358, 6.646], [2.18, 5.839, 9.787], [9.256, 4.664, 10.023], [7.828, 9.237, 7.236], [9.311, 8.75, 21.302], [5.907, 3.829, 18.28], [3.773, 4.096, 14.453], [-0.076, 0.0, 21.022], [6.643, 7.0, 22.393], [5.492, 1.75, 22.832], [4.052, 1.748, 21.312], [2.683, 8.741, 22.775], [8.705, 8.758, 19.182], [0.239, 5.25, 22.838], [9.536, 5.718, 14.938], [5.492, 5.253, 22.832], [3.822, 1.877, 19.044], [9.362, 1.669, 19.182], [6.644, 3.5, 22.398], [2.682, 5.245, 22.786], [3.891, 5.29, 19.173], [-0.075, 3.498, 21.026], [9.309, 1.75, 21.305], [2.461, 7.004, 18.735], [2.646, -0.002, 20.827], [5.172, 3.498, 21.016], [2.683, 1.74, 22.791], [3.777, 6.973, 17.112], [9.31, 5.25, 21.301], [7.673, 5.236, 17.28], [0.24, 1.747, 22.842], [6.585, 1.72, 12.358], [5.995, 5.308, 15.375], [1.25, 1.942, 18.766], [5.664, -0.17, 17.928], [5.256, 1.933, 17.701], [5.341, 5.531, 17.4], [6.469, 8.445, 16.04], [9.265, 1.437, 15.939], [5.173, 6.996, 21.007], [4.055, 5.246, 21.312], [2.649, 6.986, 20.826], [7.931, 1.754, 22.77], [8.113, 6.9, 18.622], [8.228, 0.073, 16.877], [1.127, 8.556, 18.822], [1.392, 6.995, 22.411], [1.39, 3.495, 22.418], [7.9, 3.5, 20.813], [8.642, 7.66, 16.691], [7.899, 4.432, 15.476], [7.899, 0.004, 20.813], [6.64, 0.001, 22.396], [9.009, 5.188, 19.266], [2.069, -0.268, 18.813], [7.931, 8.751, 22.763], [2.514, 3.743, 18.691], [1.393, 5.314, 18.561], [7.566, -0.092, 18.673], [2.647, 3.488, 20.834], [0.241, 8.748, 22.839], [4.056, 8.746, 21.304], [7.61, 2.729, 16.598], [1.392, -0.004, 22.414], [6.698, 3.233, 14.131], [-0.072, 7.001, 21.017], [7.972, 3.476, 18.561], [5.492, 8.75, 22.825], [7.932, 5.254, 22.765], [3.694, 8.819, 19.138], [7.902, 6.998, 20.81], [6.861, 1.75, 18.983], [6.181, 7.091, 18.349], [5.17, -0.0, 21.01], [0.418, 4.185, 14.142], [4.689, 8.836, 16.942], [-0.061, 2.133, 18.42], [5.357, 4.478, 13.916], [7.713, 1.012, 14.29], [1.744, 4.4, 15.614], [2.759, 9.808, 16.992], [1.171, 2.445, 13.546], [0.159, 4.884, 12.333], [1.356, 9.75, 15.887], [9.986, 2.923, 17.4], [8.507, 10.061, 13.534], [9.35, 3.147, 14.708], [3.074, 4.135, 15.606], [0.775, 8.214, 15.417], [7.754, 8.353, 15.842], [7.02, 1.995, 13.615], [10.104, 0.299, 13.977], [4.292, 1.44, 15.98], [3.678, 3.954, 16.896], [9.795, 7.414, 15.329], [1.301, 0.348, 11.941]]}, "run_times": ["melt and quench of 2 cells with the learned potential PET-MAD, 64 runs (164 atoms): 2,103 to 6,297 s each on 4 vCPUs (AMD EPYC, Intel Xeon).", "r²SCAN relaxation, 128 runs (164 atoms): 118 to 925 s each on 16 vCPUs (AMD EPYC, Intel Xeon).", "HSE06 single point, 4 runs (164 atoms): 369 to 558 s each on 16 vCPUs (AMD EPYC)."]}